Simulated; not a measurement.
{"formula": "YB4", "space_group": "P4/mbm", "property": "relaxed structure and ground state", "method": {"name": "PBEsol", "program": "dft", "in_general": "The crystal is relaxed with density functional theory in a plane-wave PAW code, using PBEsol, a GGA functional, with spin. DFT starts from a learned potential's guess (PET-MAD or PET-OMat) where that lies near the starting structure, and from the starting structure too where the guess goes far. A few collinear magnetic orders are tried wherever a moment survives, and the relaxation keeps the starting symmetry unless such an order lowers it. All this is at 0 K, for perfectly ordered crystals, without zero-point energy, spin–orbit coupling, a Hubbard U or long-range dispersion forces."}, "values": {"volume_Å3_per_atom": 9.95, "density_g_per_cm3": 4.41, "formation_energy_eV_per_atom": -0.625, "band_gap_eV": 0.0, "magnetic_order": "none"}, "structure": {"cell": {"a": 7.063, "c": 3.99}, "sites": [["Y", "4g", 0.1831, 0.6831, 0], ["B", "4e", 0, 0, 0.2031], ["B", "4h", 0.4131, 0.9131, 0.5], ["B", "8j", 0.0386, 0.1764, 0.5]], "relaxed_in": "PBEsol", "starting_structure": "a calculated one from the Materials Project", "before_relaxation": {"space_group": "P4/mbm", "cell": {"a": 7.104, "c": 4.019}, "sites": [["Y", "4g", 0.1823, 0.6823, 0], ["B", "4e", 0, 0, 0.203], ["B", "4h", 0.4128, 0.9128, 0.5], ["B", "8j", 0.0383, 0.1758, 0.5]]}}, "notes_on_the_results": {"notes": ["Relaxed YB₄: space group P4/mbm, 20 atoms in the primitive cell, 9.95 Å³ per atom, 4.41 g/cm³", "Neighbours: Y has 18 B at 2.71 to 3.04 Å and 5 Y at 3.66 Å. B1 has 5 B (1 at 1.62 and 4 at 1.74 Å) and 4 Y at 2.71 Å. B2 has 3 B (2 at 1.71 and 1 at 1.74 Å) and 6 Y (4 at 2.84 and 2 at 3.04 Å). B3 has 5 B (1 at 1.71, 2 at 1.74 and 2 at 1.80 Å) and 4 Y (2 at 2.72 and 2 at 2.80 Å).", "Formation energy: −0.625 eV per atom, from hcp Y (space group P6_3/mmc) and α-rhombohedral B (space group R-3m).", "Magnetism: no moments survive from a start with parallel spins.", "Band gap (PBEsol): none, so it is a metal. Its electrons could fill whole bands, but these overlap the next by at least 0.85 eV. The density of states at the Fermi level, averaged over about 0.1 eV, is 0.10 per eV per atom."]}, "run_times": {"this_calculation": ["PBEsol single point, 4 runs (20 atoms): from 5 s (48 k-points, spin-polarised) to 10 s (160 k-points, spin-polarised, light settings) on 4 vCPUs, summing to 32 s.", "PBEsol relaxation (20 atoms, 180 k-points, 6 steps): 4 s on 16 vCPUs (AMD EPYC).", "PBEsol single point with band energies (20 atoms, 216 k-points, bands at 138 k-points): 4 s on 16 vCPUs (AMD EPYC).", "Together these used 4.3 vCPU-minutes."]}}